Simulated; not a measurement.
{"formula": "LaIrPdSn2", "space_group": "P4/nmm", "property": "Mössbauer parameters", "of": {"nucleus": "193Ir"}, "method": {"name": "r²SCAN", "program": "dft", "known_error": "These runs use's own PAW data, which differ from the ground state's."}, "notes": ["Spin–orbit coupling is left out, which can move the gradients at and beside Ir and Sn. In our tests it moved some heavy elements' by next to nothing, and Bi's in Bi₂Se₃ by over half."], "caution": "The crystal's structure or ground state is in some doubt; see the notes after the results.", "values": {"sites": {"Ir": {"isomer_shift_mm_per_s": -0.77, "quadrupole_splitting_mm_per_s": -0.8, "Vzz_1e21_V_per_m2": -5.18, "asymmetry": 0, "Vzz_axis": "along c"}}}, "structure": {"origin_choice": 2, "cell": {"a": 4.465, "c": 11.129}, "sites": [["La", "2c", 0.25, 0.25, 0.2395], ["Ir", "2a", 0.75, 0.25, 0], ["Pd", "2c", 0.25, 0.25, 0.6372], ["Sn", "2b", 0.75, 0.25, 0.5], ["Sn", "2c", 0.25, 0.25, 0.8721]], "relaxed_in": "r²SCAN", "starting_structure": "a calculated one from the Open Quantum Materials Database"}, "ground_state": {"method": "r²SCAN", "program": "dft", "energy_above_hull_meV_per_atom": 29, "magnetic_order": "none"}, "notes_on_the_results": {"notes": ["The parameters are for atoms at rest. Velocities are for the γ ray of 73 keV. The splitting has the sign of eQVzz, for the ground level's tabulated quadrupole moment Q of +751 mb (Stone, IAEA, INDC(NDS)-0833, 2021).", "By Löwdin's projections in the DFT code, Ir's d orbitals hold 8.15 electrons, and dxy + dx²−y² − (dxz + dyz)/2 − dz² is −0.16, with z along the axis of Vzz. These counts move charge from anions to cations, so they compare only between sites with like neighbours, and to about 0.03 electron. A positive imbalance makes Vzz more positive, but uneven p orbitals, which aren't counted, often outweigh it.", "The isomer shift is against Ir metal, from the density at the nucleus by a straight line that is fitted to the measured shifts of 7 sites. So few sites make the known error itself unsure, and five of them are complex ions, which we calculated in salts of our own choice.", "The remaining notes are on the crystal's structure and ground state.", "The crystal lies 29 meV per atom above another structure of this formula, one from OQMD in space group P2_1/m."]}, "run_times": {"this_property": ["r²SCAN single point with electric field gradients (10 atoms, 1,690 k-points): 3.0 min on 4 vCPUs (Intel Xeon).", "r²SCAN single point with electric field gradients on a coarser k-mesh as a check (10 atoms, 784 k-points): 30 s on 4 vCPUs (Intel Xeon).", "r²SCAN single point (10 atoms, 384 k-points): 46 s on 4 vCPUs (Intel Xeon).", "Together these used 17 vCPU-minutes."]}}